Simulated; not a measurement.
{"step": "O–H → bare O + H on a nearby anion", "site": "a dangling bond on O, backed by one Hf", "place": "1.4 Å into the amorphous HfO₂ from interface 1, monolayer WS₂ under amorphous HfO₂", "stack": "amorphous HfO₂ on monolayer WS₂", "series": ["the step X–H → bare X + H on a nearby anion (X is the site's own atom), at the dangling bonds in a stack of amorphous HfO₂ on monolayer WS₂", "X–H → bare X + H on a nearby anion (X is the site's own atom), at the dangling bond that H194 leaves in a stack of amorphous HfO₂ on monolayer MoS₂, and in stacks of the same bonding, by the sheet's metal"], "model": "The clean cell has 198 atoms and is 12.7 × 11.0 Å in the plane. It repeats 6 Å of monolayer WS₂ and 13 Å of amorphous HfO₂, with no vacuum. The periodic stack alternates unstrained monolayer WS₂ with amorphous HfO₂, whose outermost O atoms are 11 Å apart, across van der Waals gaps. One S atom has a weak bond of 2.9 Å to an exposed Hf. The oxide's faces have 2.9 hydroxyl groups per nm². The oxide was melted and quenched alone, between flat walls, on the learned potential NEP89, and then annealed on the learned potential PET-MAD, while a restraint kept the film from polarising along the normal. This one was chosen from 8 that r²SCAN+rVV10 relaxed, by their energies, gaps, built-in fields and odd coordinations. It was made with Mo, of which W then replaced all. r²SCAN+rVV10 aged it by keeping whichever of 294 local disturbances lowered it without ordering the glass further, and relaxed its atoms and its period. It is one model of many possible local structures.", "method": "Plane-wave PAW DFT in our DFT code, with waves that fade out about a cutoff of 510 eV and end at 561, the one k-point (¼, ¼, ¼) and 0.01 eV of Gaussian smearing. A model of springs sketched routes for this step, with its possible partners and the sides from which they meet. PET-MAD and another learned potential followed those, and proposed 4 routes. The meta-GGA r²SCAN took a single point at each one's top, and relaxed the ends of the lowest 3, with all atoms free in a fixed lattice. It ran a climbing-image nudged elastic band of five inner images on 1 of them. The screened hybrid HSE06 then relaxed that route's ends and band again. The values in the double range-separated hybrid HISS are single points on HSE06's structures. The values in the GGA RPBE are single points on r²SCAN's structures. In this stack r²SCAN has rVV10 and HSE06 has D3(BJ), and the others have no dispersion. The periodic images of each stage's fitted dipole are removed by this study's own model of layered dielectrics. In the model that corrects for periodic images, the sheet has its bulk crystal's permittivities over one layer's spacing, and a further 0.6 Å of vacuum, with smoothed edges, parts it from the insulator on each side. That width was fitted to the far atoms' potentials in 58 charged states of such stacks with glasses, and in five with h-BN. Every functional's start, top and end were solved with a search for lower electronic states. This is one step at one site of one model, and another mechanism can be lower. The energies have no vibrations, tunnelling or temperature.", "known_errors": "Against 10 measured activation energies of H₂'s reaction with dangling bonds and of the H's loss, with zero-point terms, HSE06 was 0.35 eV off on average (16% of their size). That missed our marks, but beat predicting no change between like cases. The others' mean misses were: HISS 0.36 eV (17%), r²SCAN 0.39 eV (18%). At the Si and Ge of a channel, its barriers counted from H₂ in the gas were on average 0.33 eV too low (21%), and its energies to free an H atom 0.48 eV too high (18%). Some of the measured barriers count from H₂ dissolved in the oxide, which could move that first error by 0.1 eV (6%) either way. Those are all in Si, SiGe, SiC or SiO₂, and no other material's, passivant's or step's energy was checked. In 162 cases drawn at random, a wider search from another seed found a top over 0.1 eV lower in r²SCAN for 11, by up to 1.05 eV (65% of its barrier). In 124 cases, VASP's r²SCAN barrier on the same structures differed by 0.01 eV on average (0.9%).", "notes": ["In HSE06 O121 doesn't end bare, but bonded to Hf77 too.", "In HSE06 and r²SCAN the end lies under 0.03 eV below the top, and so is hardly a minimum.", "The two paths differ in whether Hf52–O143 changes, so some of the functionals' spread may come from that."], "conventions": "The reaction energy is the end's less the start's. Each is this route's own local minimum, with the reactants or the products side by side, and their lowest form can lie well under it. Atoms keep their numbers in the clean stack, but for added ones and the site's own H, which follow those, and z runs across the layers. Each near atom is given in one periodic image, so a bond may cross the cell's edge. An IAO charge is an atom's charge in our DFT code's intrinsic atomic orbitals.", "bonds_in_HSE06": {"broken": ["O121–H199"], "formed": ["Hf52–O143", "Hf58–O159", "Hf63–O168", "Hf77–O121", "O183–H199"]}, "barrier_eV": {"HSE06": 0.77, "HISS": 0.84, "r²SCAN": 0.69, "RPBE": 0.73}, "reverse_barrier_eV": {"HSE06": 0.01, "HISS": 0.03, "r²SCAN": 0.01, "RPBE": 0.0}, "reaction_energy_eV": {"HSE06": 0.76, "HISS": 0.81, "r²SCAN": 0.68, "RPBE": 0.73}, "agreement_of_the_functionals": {"spread_of_the_barrier": "0.15 eV, or 19% of HSE06's barrier", "all_give_the_reaction_energy_one_sign": true}, "paths": {"HSE06": {"distance_along_it_angstrom": [0.0, 0.39, 0.9, 1.43, 1.87, 2.32, 2.77], "uncorrected_energy_eV": [0.0, 0.02, 0.09, 0.28, 0.46, 0.77, 0.76], "lengths_angstrom": {"Hf52–O143": [2.9, 2.73, 2.48, 2.41, 2.37, 2.36, 2.33], "Hf58–O159": [2.94, 2.78, 2.57, 2.55, 2.54, 2.56, 2.54], "Hf63–O168": [3.14, 3.04, 2.92, 2.88, 2.86, 2.85, 2.82], "Hf77–O121": [3.58, 3.56, 3.32, 2.84, 2.48, 2.35, 2.23], "O121–H199": [0.97, 0.97, 0.97, 0.97, 1.0, 1.34, 1.52], "O183–H199": [1.86, 1.86, 1.76, 1.71, 1.55, 1.09, 1.01]}}, "r²SCAN": {"distance_along_it_angstrom": [0.0, 0.38, 0.87, 1.32, 1.77, 2.24, 2.62], "uncorrected_energy_eV": [0.0, 0.01, 0.08, 0.23, 0.38, 0.69, 0.68], "lengths_angstrom": {"Hf58–O159": [2.87, 2.73, 2.53, 2.51, 2.5, 2.51, 2.5], "Hf63–O168": [3.09, 3.0, 2.88, 2.84, 2.82, 2.81, 2.78], "Hf77–O121": [3.56, 3.49, 3.23, 2.82, 2.46, 2.33, 2.23], "O121–H199": [0.97, 0.98, 0.98, 0.98, 1.0, 1.36, 1.53], "O183–H199": [1.86, 1.82, 1.77, 1.75, 1.56, 1.09, 1.02]}}}, "hydrogen's_vibrations_in_r²SCAN": {"moving_atoms_with_all_others_held": ["H199"], "harmonic_modes_per_cm": {"start": [656, 713, 3435], "top": [833, 1196, 1825], "end": [821, 1220, 2634]}, "note": "The top's unstable mode needs atoms that are held here, so it isn't among these, and the top's zero-point term keeps a mode too many.", "zero_point_energy_to_add_eV": {"barrier": {"H": -0.059, "D": -0.042}, "reverse_barrier": {"H": -0.051, "D": -0.036}, "reaction_energy": {"H": -0.008, "D": -0.006}}}, "rates": {"about": "Estimates as (kT/h) exp(−barrier/kT), with any zero-point term above, and with no entropy or tunnelling. They are for atoms that already lie as at that end, so the supply of a reactant isn't in them. A barrier under 0.15 eV has none, nor has a path with no top between its ends, or an end that is held or that lies over a dip. The isotope ratio is from the harmonic partition functions of the modes above. An error of 0.1 eV is a factor of 18 at 125 °C, and of 6 at 400 °C.", "forward at 125 °C": {"log10_per_second": {"HSE06": 3.9, "HISS": 3.0, "r²SCAN": 4.9, "RPBE": 4.4}, "spread_in_decades": 1.9, "rate_over_that_with_D_for_every_moving_H": 1.8}, "forward at 400 °C": {"log10_per_second": {"HSE06": 7.8, "HISS": 7.3, "r²SCAN": 8.4, "RPBE": 8.1}, "spread_in_decades": 1.1, "rate_over_that_with_D_for_every_moving_H": 1.4}}, "electrons_in_HSE06": {"gap of monolayer WS₂, eV": 2.07, "start": {"iao_charges": {"H199": 0.37, "O121": -0.77, "O183": -0.79}}, "top": {"iao_charges": {"H199": 0.36, "O121": -0.8, "O183": -0.8}, "localised orbitals over the valence edge of monolayer WS₂": [{"eV": -1.09, "spin": "both", "filling": 1.0, "largest_shares": {"O121": 0.24, "O138": 0.14, "O120": 0.09}}]}, "end": {"iao_charges": {"H199": 0.37, "O121": -0.8, "O183": -0.8}, "localised orbitals over the valence edge of monolayer WS₂": [{"eV": -1.02, "spin": "both", "filling": 1.0, "largest_shares": {"O121": 0.29, "O138": 0.18, "O120": 0.09}}]}}, "ends_in_HSE06": {"start": [{"atom": "H199", "bonds_angstrom": {"O121": 0.969}}, {"atom": "O121", "bonds_angstrom": {"H199": 0.969, "Hf79": 1.925}, "bond_angles_degrees": [123.9]}, {"atom": "O183", "bonds_angstrom": {"Hf77": 1.989, "Hf53": 1.999}, "bond_angles_degrees": [135.8]}], "end": [{"atom": "H199", "bonds_angstrom": {"O183": 1.015}}, {"atom": "O121", "bonds_angstrom": {"Hf79": 1.915, "Hf77": 2.226}, "bond_angles_degrees": [137.3]}, {"atom": "O183", "bonds_angstrom": {"H199": 1.015, "Hf53": 2.076, "Hf77": 2.21}, "bond_angles_degrees": [80.8, 103.3, 129.4]}]}, "near_atoms_in_HSE06_angstrom": {"start": {"H199": [0.33, 0.74, -0.23], "O183": [-0.64, -0.81, 0.13], "O121": [0.76, 1.6, -0.12], "Hf77": [-2.37, 0.04, 0.61], "O120": [1.52, -0.31, 1.89], "Hf53": [0.62, -2.1, 0.99], "Hf79": [1.24, 2.36, 1.59], "S21": [0.11, -0.57, -3.06], "O138": [-2.33, 1.93, -0.03], "H191": [3.05, -1.29, -0.53], "O168": [-2.25, 0.84, 2.5], "O95": [-3.0, -1.48, 1.91], "O110": [-0.01, -2.15, 2.85], "O155": [2.98, -1.88, 0.23], "O100": [0.53, 1.52, 3.4], "O124": [-0.8, -3.6, 0.58], "O167": [3.14, 1.74, 1.76], "S24": [-1.48, 2.16, -3.06], "O141": [-0.67, 3.39, 1.89], "S36": [1.69, 2.16, -3.08], "O160": [-3.48, -2.66, -0.45], "Hf58": [-1.35, 2.28, 3.62], "O170": [1.59, 4.29, 0.81], "Hf63": [-2.72, 3.54, 0.95], "O159": [-1.06, -0.46, 4.63], "Hf52": [-2.99, -0.71, 3.79], "O143": [-5.41, -0.43, 2.21]}, "top, those over 0.1 Å from the start": {"H199": [0.0, 0.0, 0.0], "O183": [-0.49, -0.97, -0.05], "O121": [-0.05, 1.29, 0.34], "Hf77": [-2.16, 0.28, 0.52], "Hf53": [0.7, -2.24, 1.02], "Hf79": [1.08, 2.25, 1.55], "O138": [-2.54, 2.09, -0.2], "O168": [-2.35, 1.04, 2.37], "O95": [-2.81, -1.37, 1.74], "O167": [3.05, 1.68, 1.7], "O160": [-3.43, -2.78, -0.54], "Hf58": [-1.37, 2.2, 3.73], "O159": [-1.16, -0.25, 4.46], "Hf52": [-3.2, -0.65, 3.59], "O143": [-5.19, -0.47, 2.33]}, "end, those over 0.1 Å from the start": {"H199": [0.02, -0.16, -0.11], "O183": [-0.49, -1.04, -0.11], "O121": [-0.13, 1.27, 0.39], "Hf77": [-2.12, 0.3, 0.52], "O120": [1.49, -0.41, 1.86], "Hf53": [0.71, -2.29, 1.03], "Hf79": [1.06, 2.22, 1.55], "O138": [-2.56, 2.09, -0.21], "H191": [3.09, -1.39, -0.54], "O168": [-2.37, 1.05, 2.37], "O95": [-2.78, -1.36, 1.73], "O155": [3.06, -1.94, 0.25], "O124": [-0.75, -3.69, 0.61], "O167": [3.04, 1.66, 1.7], "O141": [-0.7, 3.42, 1.99], "O160": [-3.42, -2.8, -0.55], "Hf58": [-1.38, 2.18, 3.74], "O170": [1.57, 4.19, 0.79], "O159": [-1.17, -0.25, 4.45], "Hf52": [-3.21, -0.66, 3.57], "O143": [-5.18, -0.49, 2.34]}}, "other_routes_in_r²SCAN": ["Its end relaxed to the start's bonds, or most of the way.", "Its end relaxed to the start's bonds, or most of the way."], "run_times": ["r²SCAN relaxation in our DFT code (198 atoms): 143 s on 16 vCPUs (AMD EPYC).", "r²SCAN single point with a search for lower states in our DFT code, 4 runs (198 atoms): 217 to 788 s each on 16 vCPUs (AMD EPYC, Intel Xeon, Intel Xeon 6975P-C).", "sketches of the reaction's routes from a model of springs: 4 s on 2 vCPUs (AMD EPYC).", "searches for saddles and their ends with a learned potential, and not DFT (198 atoms): 6 s on one shared H100.", "r²SCAN single point in our DFT code, 4 runs (198 atoms): 100 to 364 s each on 16 vCPUs (Intel Xeon).", "r²SCAN relaxation of a reaction's end in our DFT code, 6 runs (198 atoms): 147 to 334 s each on 16 vCPUs (AMD EPYC, Intel Xeon).", "search of the reaction's routes with the learned potential PET-MAD (198 atoms): 895 s on 16 vCPUs (AMD EPYC).", "r²SCAN elastic band in our DFT code (198 atoms): 1,685 s on 16 vCPUs (Intel Xeon).", "HSE06 relaxation in our DFT code (198 atoms): 1,190 s on 16 vCPUs (AMD EPYC).", "HSE06 single point with a search for lower states in our DFT code (198 atoms): 57 s on one H200.", "HSE06 relaxation of a reaction's end in our DFT code, 2 runs (198 atoms): 841 to 1,357 s each on 16 vCPUs (AMD EPYC 9755).", "HSE06 elastic band in our DFT code (198 atoms): 106 s on one H100.", "HSE06 single point with a search for lower states in our DFT code, 3 runs (198 atoms): 53 to 54 s each on one H100.", "HISS single point with a search for lower states in our DFT code, 4 runs (198 atoms): 73 to 91 s each on one H100.", "RPBE single point with a search for lower states in our DFT code, 4 runs (198 atoms): 140 to 182 s each on 16 vCPUs (AMD EPYC, Intel Xeon, Intel Xeon 6975P-C).", "r²SCAN displacements of hydrogen in our DFT code, 3 runs (198 atoms): 234 to 406 s each on 16 vCPUs (AMD EPYC, Intel Xeon 6975P-C)."]}